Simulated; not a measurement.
{"formula": "Ni4Rh7Ir", "space_group": "P-1", "property": "magnetic ground state among collinear orders", "method": {"name": "r²SCAN", "program": "dft", "known_error": "On metals of V to Ni other than oxides and halides in our tests, it told rightly whether a magnet has a net moment or is an antiferromagnet in 82 of 96, made strong magnets' net moments 14% too large on average, and gave moments to 13 of 22 that have no magnetic order. Its competing phases and elements may have used any of our builds. Put on one zero, their energies agreed within 0.13 meV per atom in nine of ten, but about one magnetic run in fifty ended in another state."}, "notes": ["The moments are spins alone, and a site's is that within a sphere whose radius is about 0.4 of its atom's shortest bond.", "A label such as Ni1 counts that element's sites, in the structure's order.", "The values with spin–orbit coupling rest on a further run, with no atom moved and the spins started along c. All the others leave it out.", "Moments that are too large can reverse the polarisation's sign, as they do in iron.", "In our tests r²SCAN made most magnetic metals' net moments too large, a few by over half. A weak moment can be several times too large, and even a large one may not be real."], "caution": "Some of these results are doubtful; see the notes after them.", "values": {"magnetic_order": "ferromagnetic", "kind_of_order_is_decided_in_this_method": true, "net_moment_μB_per_formula_unit": 6.72, "magnetisation_T": 0.5, "site_moments_μB": {"Ni1": 0.9, "Ni2": 0.88, "Rh1": 0.43, "Rh2": 0.51, "Rh3": 0.56, "Rh4": 0.36, "Ir": 0.24}, "spin_polarisation_at_fermi_level_percent": -8, "with_spin_orbit": {"sizes_of_spin_moments_μB": {"Ni": 0.87, "Rh": {"from": 0.37, "to": 0.55}, "Ir": 0.24}, "net_spin_moment_μB_per_formula_unit": 6.63}, "without_it_on_the_same_k_points": {"sizes_of_spin_moments_μB": {"Ni": 0.88, "Rh": {"from": 0.41, "to": 0.57}, "Ir": 0.29}, "net_spin_moment_μB_per_formula_unit": 6.94}, "list_of_orders": [{"order": "parallel spins", "energy_meV_per_magnetic_atom": 0}, {"order": "spins opposed in none of the Ni1–Rh3 pairs at 2.57 Å, none of the Ni1–Ni1 pairs at 2.59 Å, none of the Ni2–Rh3 pairs at 2.60 Å, none of the Ni1–Ni2 pairs at 2.64 Å and all of the Ni2–Ni2 pairs at 2.64 Å (0.3 μB on only 5/7 of the Rh)", "energy_meV_per_magnetic_atom": 20}, {"order": "spins opposed in all of the Ni1–Rh3 pairs at 2.57 Å, all of the Ni1–Ni1 pairs at 2.59 Å, all of the Ni2–Rh3 pairs at 2.60 Å, none of the Ni1–Ni2 pairs at 2.64 Å and all of the Ni2–Ni2 pairs at 2.64 Å (0.7 μB on Ni and 0.3 μB on Rh)", "energy_meV_per_magnetic_atom": 21}]}, "structure": {"cell": {"a": 4.585, "b": 5.265, "c": 6.934, "alpha": 100.75, "beta": 109.03, "gamma": 89.95}, "sites": [["Ni", "2i", 0.1646, 0.9158, 0.6631], ["Ni", "2i", 0.3323, 0.3321, 0.3339], ["Rh", "1a", 0, 0, 0], ["Rh", "2i", 0.1651, 0.4164, 0.662], ["Rh", "2i", 0.3341, 0.8354, 0.3392], ["Rh", "2i", 0.4985, 0.7508, 0.9961], ["Ir", "1c", 0, 0.5, 0]], "relaxed_in": "r²SCAN", "starting_structure": "a calculated one from the Alexandria database"}, "ground_state": {"method": "r²SCAN", "program": "dft", "energy_above_hull_meV_per_atom": 46}, "notes_on_the_results": {"notes": ["By their coarse meshes of k-points, the list's energies can be several meV off.", "The polarisation is averaged over about 0.1 eV, and is negative since it favours the minority spin.", "This is the lowest state found from 50 collinear starts. The list's distances and energies, per magnetic atom, are from rougher runs with fewer k-points, on the structure relaxed from parallel spins. With the two compared states relaxed and with the full k-points, the best other state lies 18.3 meV per magnetic atom higher. The list leaves out further states, from +22 up. The atoms that count as magnetic here are all of the Ni and 4/7 of the Rh."]}}